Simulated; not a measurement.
{"material": "amorphous Si₀.₈Al₀.₂O₁.₉ on monolayer WS₂", "family": "amorphous insulators on monolayer channels", "design": {"channel": "WS2", "host": "Si", "guest": "Al", "share": 0.2, "nitrogen": 0}, "what": "one periodic stack of amorphous Si₀.₈Al₀.₂O₁.₉ and monolayer WS₂, with two interfaces", "formula": "Al8W12H8O80S24Si32", "method": "A stack is periodic, with one perfect trigonal prismatic sheet of 12 formula units between the two faces of a film of the insulator. The film was melted and quenched alone by the learned potential PET-MAD, with every mass set to 25 u, and four hydrogens on each face, which extra anions balance (two H₂O in an oxide). Restraints kept it within 21 Å, the anions apart, and each hydrogen on an anion near its face. That potential, with D3's dispersion, laid the sheet on the film and set the stack's height. Then r²SCAN+rVV10 relaxed its atoms for up to about eight steps at Γ, and r²SCAN at one other k-point lined up the sheet and the film's middle by the potentials at their atoms. The insulator's edges are medians over 6 cells of the glass alone, which PET-MAD quenched and r²SCAN relaxed. They are from PBE0 with 1/ε∞ of exact exchange, in one snapshot of PET-MAD's zero-point and 300 K vibrations. The sheet is cut from the 2H crystal, as r²SCAN+rVV10 relaxes that. Its edges are the free sheet's in HSE06, each moved as spin–orbit coupling moves r²SCAN's. The code is our DFT code, but for the crystal, the spin–orbit shifts and the glass's ε∞, which are VASP's.", "check_against_measurements": {"summary": "This method failed its check, against 20 barriers for holes by photoemission on MoS₂ and WS₂ of one or more layers. A change of insulator was 1.31 eV off (root mean square), where 0.5 was allowed and predicting no change gives 1.28. The values were 1.0 eV off, and the worst, one each of TiO₂ and ZnO, 2.5 eV. Three changes of channel on silica were 0.95 eV off, against 0.57. Six conduction edges by internal photoemission were from 0.4 eV too low to 1.4 eV too high. These figures are from before hydrogen was tethered to the anions in the melt. The channel's gap, which the barrier for electrons subtracts, is unchecked, as are the density, the permittivity and the bonds.", "properties": {}}, "caveats": ["The barriers rest on the dipoles of the film's faces, which the potential and the assumed amount of hydrogen set, and the standard errors leave that out. The potential feels no long-range field, and nothing keeps a film unpolarised. So a stack's barriers are for the film's middle, between faces whose own can differ by 2 eV. An insulator that is grown on a sheet may meet it quite differently, and its screening of the sheet's gap isn't included.", "A stack has a gap if r²SCAN gives it over 0.3 eV at its one k-point. The others are averaged in, and the mean is unsound if they are the majority.", "By our own rule, a cell is partly crystallised if its cations' strongest Bragg peak is over half a perfect crystal's. Glassy ones have 0.15 to 0.4 of it, and some lie between.", "The hybrid's gaps of these glasses can miss those of real films by about 2 eV either way. Silica's is 9.9 eV against a measured 8.9 (Afanas'ev and Stesmans, 2000).", "The quick quench leaves defects in some films, such as molecules of water, or silicon with under four anions."], "against_photoemission": "This very pair wasn't compared. In the check's SiO₂ on monolayer WS₂, the barrier for holes is 0.97 eV above one group's measured value. In the check's SiO₂ on multilayer WS₂, the insulator's conduction edge over the channel's valence edge is 0.59 eV above one group's measured value, and the barrier for holes is 0.85 eV above one group's measured value. This design may miss by another amount.", "this_stack": {"electron_barrier_ev": 1.854, "hole_barrier_ev": 5.034, "r2scan_gap_at_one_k_point_ev": 2.487}, "mean_of_all_stacks": {"electron_barrier_ev": 2.526, "hole_barrier_ev": 4.361, "percent_with_a_gap": 93.75}, "partly_crystallised": false, "strongest_bragg_peak_of_the_cations": 0.194, "closest_pair_across_without_hydrogen": {"atoms": "S–O", "angstrom": 2.95}, "hydrogens_on_no_anion": 0, "oxygens_with_two_or_more_hydrogens": 1, "silicons_with_under_four_anions": 0, "quench_ps": 13.8, "structure_from_learned_potential": {"lattice_angstrom": [[10.97, 0.0, 0.0], [-5.485, 9.5, 0.0], [0.0, 0.0, 27.78]], "sites_fractional": [["W", 0.1797, 0.6708, 0.0553], ["S", 0.8468, 0.3381, 0.9989], ["S", 0.8464, 0.3379, 0.111], ["W", 0.3468, 0.0051, 0.0549], ["S", 0.0131, 0.672, 0.9997], ["S", 0.0124, 0.6714, 0.1113], ["W", 0.1804, 0.1712, 0.0547], ["S", 0.8466, 0.8377, 0.9983], ["S", 0.8467, 0.839, 0.1104], ["W", 0.3465, 0.5039, 0.055], ["S", 0.0138, 0.1723, 0.9985], ["S", 0.013, 0.1711, 0.1108], ["W", 0.5132, 0.838, 0.0546], ["S", 0.1807, 0.5047, 0.9994], ["S", 0.18, 0.5045, 0.1113], ["W", 0.513, 0.3376, 0.0547], ["S", 0.1806, 0.0046, 0.9986], ["S", 0.1805, 0.0052, 0.1112], ["W", 0.6801, 0.6713, 0.0546], ["S", 0.3466, 0.3383, 0.9984], ["S", 0.3467, 0.3377, 0.111], ["W", 0.8471, 0.0046, 0.0544], ["S", 0.5127, 0.6708, 0.9986], ["S", 0.5131, 0.6718, 0.1104], ["W", 0.6795, 0.1712, 0.0547], ["S", 0.3455, 0.8371, 0.9989], ["S", 0.3471, 0.8385, 0.1111], ["W", 0.8459, 0.5043, 0.055], ["S", 0.5133, 0.1708, 0.9984], ["S", 0.5137, 0.1717, 0.111], ["W", 0.0135, 0.839, 0.055], ["S", 0.6803, 0.5047, 0.9984], ["S", 0.6797, 0.5049, 0.1108], ["W", 0.0136, 0.3382, 0.0549], ["S", 0.6798, 0.0048, 0.9984], ["S", 0.6802, 0.0044, 0.1106], ["O", 0.8473, 0.7324, 0.3523], ["Al", 0.1073, 0.6031, 0.76], ["O", 0.5188, 0.2209, 0.5818], ["O", 0.0463, 0.5362, 0.6362], ["O", 0.6485, 0.122, 0.2821], ["O", 0.8891, 0.3348, 0.8491], ["O", 0.6837, 0.1609, 0.5333], ["O", 0.3955, 0.0439, 0.7502], ["O", 0.9247, 0.7956, 0.2535], ["O", 0.9489, 0.602, 0.7466], ["Si", 0.859, 0.9346, 0.5158], ["O", 0.1643, 0.0221, 0.5602], ["Al", 0.1054, 0.9043, 0.6504], ["O", 0.2735, 0.178, 0.4829], ["Si", 0.6678, 0.2885, 0.5535], ["O", 0.5104, 0.6634, 0.4771], ["O", 0.9681, 0.1746, 0.7328], ["O", 0.603, 0.717, 0.3869], ["O", 0.0047, 0.0839, 0.5069], ["Al", 0.4574, 0.559, 0.6464], ["O", 0.1312, 0.7817, 0.3201], ["O", 0.7686, 0.1803, 0.369], ["O", 0.797, 0.3773, 0.5917], ["Si", 0.3305, 0.2627, 0.4327], ["Si", 0.1553, 0.3224, 0.605], ["O", 0.1994, 0.6228, 0.5581], ["O", 0.5572, 0.4812, 0.6249], ["Si", 0.4716, 0.8428, 0.6523], ["Si", 0.0069, 0.105, 0.3357], ["O", 0.1403, 0.2314, 0.6504], ["Si", 0.3424, 0.1158, 0.7119], ["O", 0.4696, 0.888, 0.8009], ["O", 0.4862, 0.9791, 0.8924], ["O", 0.2442, 0.7654, 0.7438], ["O", 0.9984, 0.5272, 0.4912], ["O", 0.3039, 0.1567, 0.3885], ["O", 0.6908, 0.6969, 0.1966], ["O", 0.4533, 0.4733, 0.7022], ["O", 0.8576, 0.0634, 0.3077], ["O", 0.2376, 0.1614, 0.731], ["O", 0.4292, 0.0449, 0.223], ["O", 0.0561, 0.7873, 0.6048], ["Si", 0.6582, 0.4374, 0.4586], ["O", 0.3026, 0.7517, 0.642], ["Si", 0.6407, 0.4226, 0.3], ["O", 0.7292, 0.5349, 0.2592], ["O", 0.3938, 0.0473, 0.3176], ["Si", 0.9245, 0.3788, 0.6199], ["O", 0.4803, 0.8603, 0.5268], ["Si", 0.7602, 0.6961, 0.2478], ["O", 0.4978, 0.9059, 0.706], ["O", 0.0873, 0.4541, 0.7294], ["Al", 0.6256, 0.9936, 0.5548], ["O", 0.8703, 0.2883, 0.6692], ["O", 0.247, 0.3455, 0.4209], ["O", 0.7258, 0.3711, 0.3341], ["O", 0.0126, 0.9535, 0.684], ["Si", 0.57, 0.9893, 0.8432], ["Si", 0.7625, 0.2989, 0.8135], ["O", 0.0376, 0.5334, 0.913], ["O", 0.668, 0.7273, 0.2893], ["O", 0.0198, 0.3681, 0.4124], ["Al", 0.978, 0.4897, 0.4306], ["O", 0.5256, 0.2821, 0.2716], ["O", 0.7129, 0.6034, 0.45], ["Si", 0.4411, 0.7676, 0.4797], ["Si", 0.6962, 0.2727, 0.3805], ["O", 0.2179, 0.2858, 0.5584], ["Si", 0.5511, 0.4182, 0.6781], ["O", 0.4996, 0.3628, 0.4392], ["Si", 0.2002, 0.7569, 0.3674], ["O", 0.3339, 0.7192, 0.3594], ["Si", 0.3972, 0.8946, 0.7513], ["O", 0.4212, 0.4632, 0.2204], ["O", 0.6954, 0.9534, 0.8506], ["O", 0.5951, 0.9188, 0.3392], ["O", 0.1132, 0.2798, 0.3337], ["O", 0.2734, 0.6807, 0.4717], ["O", 0.6724, 0.3962, 0.5124], ["O", 0.537, 0.1611, 0.3954], ["O", 0.5334, 0.9882, 0.6172], ["O", 0.1136, 0.5727, 0.8207], ["Al", 0.0781, 0.1267, 0.7022], ["O", 0.2724, 0.4968, 0.6213], ["Si", 0.1461, 0.655, 0.5079], ["O", 0.1333, 0.7956, 0.5141], ["Si", 0.3763, 0.0652, 0.3744], ["Si", 0.6552, 0.7131, 0.4478], ["Si", 0.1645, 0.1448, 0.5261], ["O", 0.6298, 0.151, 0.8249], ["O", 0.2892, 0.9093, 0.3964], ["O", 0.9928, 0.1132, 0.3953], ["Si", 0.0947, 0.2868, 0.3933], ["O", 0.5112, 0.8625, 0.431], ["Si", 0.6849, 0.6721, 0.3415], ["O", 0.5863, 0.4996, 0.3385], ["Si", 0.2027, 0.6076, 0.6144], ["Al", 0.4611, 0.1071, 0.628], ["O", 0.6985, 0.463, 0.7059], ["Si", 0.7974, 0.4709, 0.7491], ["Si", 0.061, 0.8503, 0.552], ["O", 0.9092, 0.8251, 0.5349], ["O", 0.0124, 0.3213, 0.5892], ["O", 0.8194, 0.3157, 0.7547], ["O", 0.5316, 0.7405, 0.6413], ["Si", 0.5007, 0.1218, 0.2733], ["Si", 0.9495, 0.3059, 0.7208], ["O", 0.1397, 0.3864, 0.8783], ["O", 0.7762, 0.8658, 0.4646], ["O", 0.7591, 0.9536, 0.553], ["Al", 0.9991, 0.8263, 0.3118], ["O", 0.482, 0.2375, 0.6796], ["O", 0.2926, 0.0107, 0.6609], ["O", 0.0648, 0.0059, 0.3195], ["Si", 0.0504, 0.4625, 0.8633], ["O", 0.7226, 0.4221, 0.8024], ["O", 0.7657, 0.3933, 0.4256], ["O", 0.0747, 0.6413, 0.399], ["Si", 0.4957, 0.8046, 0.3771], ["Si", 0.7219, 0.0728, 0.323], ["H", 0.3479, 0.9525, 0.226], ["H", 0.5914, 0.625, 0.1971], ["H", 0.4327, 0.3829, 0.2266], ["H", 0.3763, 0.4719, 0.249], ["H", 0.1758, 0.3565, 0.8521], ["H", 0.7643, 0.0073, 0.8748], ["H", 0.014, 0.6064, 0.9104], ["H", 0.452, 0.8958, 0.9118]]}, "structure_after_r2scan": {"lattice_angstrom": [[10.97, 0.0, 0.0], [-5.485, 9.5, 0.0], [0.0, 0.0, 27.78]], "sites_fractional": [["W", 0.1821, 0.6961, 0.052], ["S", 0.849, 0.3627, 0.9952], ["S", 0.8489, 0.363, 0.1081], ["W", 0.3495, 0.0304, 0.0516], ["S", 0.0159, 0.6981, 0.996], ["S", 0.0152, 0.6965, 0.1084], ["W", 0.1825, 0.1967, 0.0515], ["S", 0.8497, 0.8634, 0.9951], ["S", 0.8496, 0.8643, 0.108], ["W", 0.3492, 0.5298, 0.0519], ["S", 0.0159, 0.1969, 0.9951], ["S", 0.0159, 0.1965, 0.1081], ["W", 0.5159, 0.8631, 0.0516], ["S", 0.1834, 0.5304, 0.9957], ["S", 0.1825, 0.5296, 0.1085], ["W", 0.5159, 0.363, 0.0513], ["S", 0.1826, 0.0301, 0.9952], ["S", 0.1832, 0.0307, 0.1083], ["W", 0.6831, 0.6968, 0.0517], ["S", 0.3489, 0.3635, 0.995], ["S", 0.3493, 0.3627, 0.108], ["W", 0.8495, 0.0301, 0.0515], ["S", 0.5159, 0.6963, 0.9952], ["S", 0.5161, 0.6968, 0.108], ["W", 0.6824, 0.1966, 0.0516], ["S", 0.3483, 0.8623, 0.9954], ["S", 0.3494, 0.8635, 0.1081], ["W", 0.849, 0.5296, 0.0516], ["S", 0.516, 0.1965, 0.9949], ["S", 0.5162, 0.1971, 0.1081], ["W", 0.016, 0.8642, 0.052], ["S", 0.6829, 0.5302, 0.995], ["S", 0.6822, 0.529, 0.1077], ["W", 0.016, 0.3634, 0.0517], ["S", 0.6824, 0.0296, 0.995], ["S", 0.6826, 0.0299, 0.1081], ["O", 0.846, 0.7225, 0.3546], ["Al", 0.112, 0.5926, 0.7585], ["O", 0.5192, 0.2093, 0.5818], ["O", 0.0468, 0.5266, 0.6358], ["O", 0.6502, 0.114, 0.2826], ["O", 0.8887, 0.3334, 0.8519], ["O", 0.6858, 0.1508, 0.5335], ["O", 0.399, 0.035, 0.7498], ["O", 0.9263, 0.7864, 0.2564], ["O", 0.9546, 0.5934, 0.7443], ["Si", 0.8615, 0.9254, 0.5163], ["O", 0.1676, 0.0131, 0.5601], ["Al", 0.1061, 0.8902, 0.6524], ["O", 0.2753, 0.1689, 0.4831], ["Si", 0.6687, 0.2779, 0.5536], ["O", 0.5128, 0.6548, 0.4784], ["O", 0.9682, 0.1637, 0.7324], ["O", 0.6035, 0.7091, 0.3882], ["O", 0.0068, 0.0748, 0.5076], ["Al", 0.4593, 0.5472, 0.6467], ["O", 0.1308, 0.7723, 0.3229], ["O", 0.7718, 0.1764, 0.3689], ["O", 0.7973, 0.367, 0.592], ["Si", 0.3317, 0.2549, 0.4331], ["Si", 0.1556, 0.311, 0.6056], ["O", 0.2027, 0.6116, 0.5586], ["O", 0.5592, 0.47, 0.6248], ["Si", 0.4732, 0.8321, 0.6528], ["Si", 0.0062, 0.0947, 0.3378], ["O", 0.1414, 0.2188, 0.6506], ["Si", 0.3445, 0.1063, 0.712], ["O", 0.475, 0.8837, 0.8015], ["O", 0.432, 0.993, 0.8826], ["O", 0.2483, 0.7568, 0.7434], ["O", 0.9998, 0.516, 0.4927], ["O", 0.3061, 0.1504, 0.3886], ["O", 0.7026, 0.7044, 0.197], ["O", 0.4565, 0.4622, 0.7023], ["O", 0.858, 0.0536, 0.3094], ["O", 0.2403, 0.1525, 0.7309], ["O", 0.4355, 0.0313, 0.2238], ["O", 0.058, 0.7781, 0.6055], ["Si", 0.6593, 0.429, 0.4591], ["O", 0.3038, 0.7412, 0.6425], ["Si", 0.6372, 0.415, 0.2999], ["O", 0.7253, 0.5283, 0.2595], ["O", 0.3946, 0.0377, 0.3182], ["Si", 0.9246, 0.3685, 0.6205], ["O", 0.4818, 0.8501, 0.5284], ["Si", 0.7617, 0.6918, 0.2486], ["O", 0.5012, 0.8955, 0.7064], ["O", 0.0916, 0.4448, 0.7265], ["Al", 0.6284, 0.9842, 0.5554], ["O", 0.8689, 0.2791, 0.6698], ["O", 0.2466, 0.3366, 0.4223], ["O", 0.7262, 0.3669, 0.3342], ["O", 0.0148, 0.9417, 0.6855], ["Si", 0.546, 0.9881, 0.8472], ["Si", 0.7655, 0.2943, 0.8148], ["O", 0.0323, 0.5549, 0.9085], ["O", 0.6711, 0.7237, 0.2908], ["O", 0.0214, 0.3621, 0.4128], ["Al", 0.9782, 0.4818, 0.4318], ["O", 0.525, 0.2719, 0.2726], ["O", 0.7147, 0.5954, 0.4513], ["Si", 0.4432, 0.7586, 0.4809], ["Si", 0.6979, 0.2676, 0.38], ["O", 0.2191, 0.2763, 0.5588], ["Si", 0.5544, 0.4075, 0.678], ["O", 0.5006, 0.3559, 0.44], ["Si", 0.2023, 0.7509, 0.3699], ["O", 0.3353, 0.7126, 0.3619], ["Si", 0.4014, 0.8859, 0.7519], ["O", 0.4375, 0.4664, 0.2233], ["O", 0.6496, 0.9426, 0.8726], ["O", 0.5966, 0.9135, 0.3416], ["O", 0.1128, 0.2689, 0.3354], ["O", 0.2758, 0.6709, 0.4726], ["O", 0.6737, 0.3862, 0.5127], ["O", 0.5395, 0.1553, 0.3956], ["O", 0.5346, 0.9776, 0.6177], ["O", 0.1165, 0.5561, 0.8183], ["Al", 0.0793, 0.1155, 0.7029], ["O", 0.2727, 0.4851, 0.6222], ["Si", 0.1481, 0.6444, 0.5087], ["O", 0.1362, 0.7853, 0.5152], ["Si", 0.3785, 0.0586, 0.3747], ["Si", 0.6568, 0.7048, 0.4485], ["Si", 0.1668, 0.1355, 0.5263], ["O", 0.6319, 0.1464, 0.8241], ["O", 0.2926, 0.9042, 0.3982], ["O", 0.9918, 0.1051, 0.3974], ["Si", 0.0947, 0.2785, 0.3946], ["O", 0.5143, 0.8558, 0.4329], ["Si", 0.6846, 0.6636, 0.3422], ["O", 0.5842, 0.4918, 0.3392], ["Si", 0.2042, 0.5966, 0.6149], ["Al", 0.462, 0.096, 0.6281], ["O", 0.7013, 0.45, 0.7056], ["Si", 0.803, 0.4631, 0.7486], ["Si", 0.0639, 0.8415, 0.5526], ["O", 0.9123, 0.8164, 0.5355], ["O", 0.0122, 0.3095, 0.5902], ["O", 0.8267, 0.31, 0.756], ["O", 0.5318, 0.7285, 0.6416], ["Si", 0.5015, 0.1122, 0.2736], ["Si", 0.952, 0.2965, 0.7208], ["O", 0.1355, 0.3955, 0.8885], ["O", 0.7782, 0.8576, 0.4653], ["O", 0.7617, 0.944, 0.5539], ["Al", 0.9982, 0.8159, 0.3144], ["O", 0.4835, 0.2266, 0.6791], ["O", 0.2938, 0.9997, 0.6612], ["O", 0.0649, 0.9956, 0.3228], ["Si", 0.0489, 0.4649, 0.8652], ["O", 0.729, 0.4191, 0.8018], ["O", 0.7672, 0.3871, 0.4258], ["O", 0.0782, 0.6373, 0.4027], ["Si", 0.4975, 0.7979, 0.3789], ["Si", 0.7232, 0.0657, 0.3238], ["H", 0.3349, 0.977, 0.2205], ["H", 0.6023, 0.639, 0.1947], ["H", 0.4311, 0.3754, 0.2215], ["H", 0.352, 0.45, 0.2387], ["H", 0.2064, 0.3924, 0.8691], ["H", 0.6856, 0.9808, 0.904], ["H", 0.9793, 0.6013, 0.9023], ["H", 0.3854, 0.9216, 0.9069]]}, "definitions": "The barrier for holes is the channel's valence edge less the insulator's, and that for electrons is the insulator's conduction edge less the channel's. By our own rule, the glass's valence edge passes over one filled level for every 20 anions, which in oxides usually puts it 0.2 to 0.7 eV under the highest, and with nitrogen can put it further. Its conduction edge passes over up to as many empty levels that are spread over fewer than ten atoms.", "run_times": ["r²SCAN and HSE06 on the channel in our DFT code, 2 runs (3 to 12 atoms): 22 to 28 s each on 16 vCPUs (AMD EPYC, Intel Xeon).", "melt, quench and vibrations of the glass with PET-MAD, 6 runs (116 atoms): 2,184 to 2,346 s each on 4 vCPUs (AMD EPYC).", "r²SCAN relaxation of the glass in our DFT code, 6 runs (116 atoms): 107 to 225 s each on 16 vCPUs (AMD EPYC, Intel Xeon).", "levels of the glass in our DFT code, once with HSE06 and twice with dielectric-dependent PBE0, 6 runs (116 atoms): 189 to 423 s each on 16 vCPUs (AMD EPYC).", "melt and quench of the film with PET-MAD, 16 runs (128 atoms): 1,757 to 4,243 s each on 4 vCPUs (AMD EPYC).", "relaxation of the sheet on the film with PET-MAD and D3, 16 runs (164 atoms): 246 to 964 s each on 4 vCPUs (AMD EPYC, Intel Xeon).", "r²SCAN+rVV10 relaxation of the stack in our DFT code, 16 runs (164 atoms): 51 to 255 s each on 16 vCPUs (AMD EPYC, Intel Xeon)."]}